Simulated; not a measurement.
{"material": "Pt(001) on VC(110) (rock salt structure)", "family": "metal films on ceramics with which they would react", "design": {"metal": "Pt(001)", "substrate": "VC(110)"}, "interface": "Pt(001) on VC(110) (rock salt structure)", "metal_structure": "fcc", "model": "A clean film on a clean face, at 0 K. It is strained to a common cell with at least six of its atoms to a layer, and never to a smaller one or a multiple of that, even where the two lattices match, so it usually meets the face at many different sites. The work of adhesion is the work to part them, or twice the metal's surface energy if that is less. The contact angle follows from it by the Young–Dupré equation.", "method": "r²SCAN+rVV10 with PAW at 450 eV, in the DFT code. The learned potential PET-MAD searched for the face's reconstruction and the film's placing, and DFT relaxed the lowest that it found, with the ceramic's lower half held and the film's outer layers rigid. There is no dipole correction. The ceramic's surface energy is that of the lowest reconstruction that PET-MAD found in short searches of the face's smallest cell and of larger ones, by r²SCAN+rVV10, with its own PAW datasets and a smooth cutoff centred on 390 eV. It was relaxed on the slab's top, and the underside's share was taken off, so that the value is for a slab with it on both faces. A longer search might lower it. Each material's crystal, the ceramic's surface energy, the metal's and an insulator's band edges were calculated once beforehand, and aren't among this design's timed runs. The crystals and edges are from the DFT code, and a surface energy whose method isn't given above is from the DFT code.", "check_against_measurements": {"summary": "This method failed its check. On 45 pairs that would react, changes in the work of adhesion were 1.3 J/m² from those of liquid drops, mostly read at second hand, where 0.45 was allowed and predicting none gives 0.94. Under half of the large changes had the right sign. The drops' works were divided by 0.78, for temperature. A real drop lies on the products of its reaction, while this film lies on the unreacted crystal. The angle was not scored, and the height and any barrier are unchecked.", "properties": {}}, "caution": "Some of these results are doubtful; see the notes after them.", "work_of_adhesion_J_per_m2": null, "work_to_part_J_per_m2": null, "work_to_part_before_sides_relax_J_per_m2": null, "work_to_part_by_PET_MAD_J_per_m2": null, "given_back_as_sides_relax_J_per_m2": null, "contact_angle_degrees": null, "metal_surface_energy_J_per_m2": 2.5, "ceramic_surface_energy_mean_of_both_faces_J_per_m2": 3.3, "first_layer_above_highest_ceramic_atom_angstrom": 1.62, "first_layer_to_nearest_ceramic_atom": {"Pt–C": {"least_angstrom": 1.95, "mean_angstrom": 2.29, "film_atoms": 9, "film_atoms_near_the_least": 6, "near_means_within_angstrom": 0.35}, "Pt–V": {"least_angstrom": 2.42, "mean_angstrom": 2.6, "film_atoms": 9, "film_atoms_near_the_least": 8, "near_means_within_angstrom": 0.35}}, "in_the_top_angstrom_of_a_cell_of_the_bare_face": "1 C and 1 V, for the reconstruction under the film", "area_angstrom2": 72.7, "film_principal_strains": [0.0541, -0.0061], "angle_as_laid_between_film_shortest_in_plane_bond_and_face_shortest_repeat_degrees": 19.5, "k_mesh": [3, 3, 1], "structure_relaxed_by_PET_MAD": {"cell_angstrom": [[2.926, 8.277, 0.0], [-8.779, 0.0, 0.0], [0.0, 0.0, 26.14]], "elements": ["C", "C", "C", "C", "C", "C", "V", "V", "V", "V", "V", "V", "C", "C", "C", "C", "C", "C", "V", "V", "V", "V", "V", "V", "C", "C", "C", "C", "C", "C", "V", "V", "V", "V", "V", "V", "C", "C", "C", "C", "C", "C", "V", "V", "V", "V", "V", "V", "C", "C", "C", "C", "C", "C", "V", "V", "V", "V", "V", "V", "C", "C", "C", "C", "C", "C", "V", "V", "V", "V", "V", "V", "Pt", "Pt", "Pt", "Pt", "Pt", "Pt", "Pt", "Pt", "Pt", "Pt", "Pt", "Pt", "Pt", "Pt", "Pt", "Pt", "Pt", "Pt", "Pt", "Pt", "Pt", "Pt", "Pt", "Pt", "Pt", "Pt", "Pt", "Pt", "Pt", "Pt", "Pt", "Pt", "Pt", "Pt", "Pt", "Pt"], "positions_angstrom": [[-5.851, 2.072, 5.5], [-5.851, 6.21, 5.5], [-2.925, 2.072, 5.5], [-2.925, 6.21, 5.5], [0.002, 2.072, 5.5], [0.002, 6.21, 5.5], [-5.851, 0.001, 5.727], [-5.851, 4.139, 5.727], [-2.925, 0.001, 5.727], [-2.925, 4.139, 5.727], [-8.777, 0.001, 5.727], [0.001, 4.139, 5.727], [-4.389, 0.001, 6.979], [-4.389, 4.14, 6.979], [-1.462, 0.001, 6.979], [-1.462, 4.14, 6.979], [-7.315, 0.001, 6.979], [-7.315, 4.14, 6.979], [-4.388, 2.07, 6.954], [-4.388, 6.209, 6.954], [-1.462, 2.07, 6.954], [-1.462, 6.209, 6.954], [-7.314, 2.07, 6.954], [1.464, 6.209, 6.954], [-5.852, 2.069, 8.469], [-5.852, 6.207, 8.469], [-2.926, 2.069, 8.469], [-2.926, 6.207, 8.469], [-0.0, 2.069, 8.469], [0.0, 6.207, 8.469], [-5.852, 0.0, 8.469], [-5.852, 4.138, 8.469], [-2.926, 0.0, 8.469], [-2.926, 4.138, 8.469], [0.0, 0.0, 8.469], [0.0, 4.138, 8.469], [-4.398, -0.002, 9.951], [-4.383, 4.14, 9.926], [-1.459, -0.001, 9.946], [-1.481, 4.139, 9.922], [-7.316, -0.003, 9.959], [1.474, 4.139, 9.916], [-4.385, 2.083, 9.917], [-4.4, 6.2, 9.933], [-1.458, 2.079, 9.918], [-1.477, 6.198, 9.936], [-7.305, 2.075, 9.929], [1.454, 6.207, 9.939], [-5.84, 2.056, 11.418], [-5.888, 6.2, 11.44], [-2.897, 2.062, 11.417], [-2.948, 6.213, 11.449], [0.033, 2.073, 11.41], [-0.024, 6.208, 11.42], [-5.88, -0.005, 11.421], [-5.824, 4.13, 11.395], [-2.942, -0.008, 11.364], [-2.959, 4.144, 11.451], [-8.789, -0.009, 11.411], [-0.007, 4.146, 11.334], [-4.297, -0.011, 12.998], [-4.4, 4.117, 12.993], [-1.436, 0.024, 13.141], [-1.469, 4.15, 12.901], [-7.374, 0.02, 13.025], [-7.318, 4.123, 12.838], [-4.36, 2.015, 12.678], [-4.43, 6.2, 12.725], [-1.429, 2.154, 12.693], [-1.476, 6.192, 12.731], [-7.288, 2.131, 12.718], [1.429, 6.112, 12.739], [-3.725, 5.66, 14.998], [-1.203, 4.677, 14.8], [-7.426, 3.877, 14.776], [-4.832, 3.109, 14.784], [-2.298, 2.078, 15.017], [-8.704, 0.75, 14.442], [-5.822, 0.122, 14.332], [-0.008, 7.687, 14.456], [-6.319, 6.442, 15.0], [-4.54, 7.624, 16.734], [-1.94, 6.681, 16.676], [0.534, 5.667, 16.772], [-5.636, 4.696, 16.868], [-2.985, 3.84, 16.87], [-0.352, 2.879, 16.77], [-6.617, 1.954, 16.593], [-4.104, 1.021, 16.696], [-1.401, 0.138, 16.78], [-3.814, 5.669, 18.678], [-1.213, 4.749, 18.678], [-7.391, 3.829, 18.678], [-4.79, 2.91, 18.678], [-2.189, 1.99, 18.678], [-8.366, 1.07, 18.678], [-5.765, 0.151, 18.678], [-0.238, 7.508, 18.678], [-6.415, 6.588, 18.678], [-4.627, 7.508, 20.64], [-2.026, 6.588, 20.64], [0.575, 5.669, 20.64], [-5.603, 4.749, 20.64], [-3.002, 3.829, 20.64], [-0.4, 2.91, 20.64], [-6.578, 1.99, 20.64], [-3.977, 1.071, 20.64], [-1.376, 0.151, 20.64]]}, "structure_relaxed_by_DFT": {"cell_angstrom": [[2.926, 8.277, 0.0], [-8.779, 0.0, 0.0], [0.0, 0.0, 26.14]], "elements": ["C", "C", "C", "C", "C", "C", "V", "V", "V", "V", "V", "V", "C", "C", "C", "C", "C", "C", "V", "V", "V", "V", "V", "V", "C", "C", "C", "C", "C", "C", "V", "V", "V", "V", "V", "V", "C", "C", "C", "C", "C", "C", "V", "V", "V", "V", "V", "V", "C", "C", "C", "C", "C", "C", "V", "V", "V", "V", "V", "V", "C", "C", "C", "C", "C", "C", "V", "V", "V", "V", "V", "V", "Pt", "Pt", "Pt", "Pt", "Pt", "Pt", "Pt", "Pt", "Pt", "Pt", "Pt", "Pt", "Pt", "Pt", "Pt", "Pt", "Pt", "Pt", "Pt", "Pt", "Pt", "Pt", "Pt", "Pt", "Pt", "Pt", "Pt", "Pt", "Pt", "Pt", "Pt", "Pt", "Pt", "Pt", "Pt", "Pt"], "positions_angstrom": [[-5.851, 2.072, 5.5], [-5.851, 6.21, 5.5], [-2.925, 2.072, 5.5], [-2.925, 6.21, 5.5], [0.002, 2.072, 5.5], [0.002, 6.21, 5.5], [-5.851, 0.001, 5.727], [-5.851, 4.139, 5.727], [-2.925, 0.001, 5.727], [-2.925, 4.139, 5.727], [-8.777, 0.001, 5.727], [0.001, 4.139, 5.727], [-4.389, 0.001, 6.979], [-4.389, 4.14, 6.979], [-1.462, 0.001, 6.979], [-1.462, 4.14, 6.979], [-7.315, 0.001, 6.979], [-7.315, 4.14, 6.979], [-4.388, 2.07, 6.954], [-4.388, 6.209, 6.954], [-1.462, 2.07, 6.954], [-1.462, 6.209, 6.954], [-7.314, 2.07, 6.954], [1.464, 6.209, 6.954], [-5.852, 2.069, 8.469], [-5.852, 6.207, 8.469], [-2.926, 2.069, 8.469], [-2.926, 6.207, 8.469], [0.0, 2.069, 8.469], [0.0, 6.207, 8.469], [-5.852, 0.0, 8.469], [-5.852, 4.138, 8.469], [-2.926, 0.0, 8.469], [-2.926, 4.138, 8.469], [0.0, 0.0, 8.469], [0.0, 4.138, 8.469], [-4.386, -0.002, 9.942], [-4.387, 4.135, 9.908], [-1.46, 0.001, 9.95], [-1.475, 4.14, 9.905], [-7.32, -0.002, 9.948], [1.469, 4.138, 9.902], [-4.384, 2.084, 9.91], [-4.392, 6.192, 9.913], [-1.453, 2.077, 9.908], [-1.478, 6.198, 9.927], [-7.306, 2.076, 9.922], [1.452, 6.202, 9.92], [-5.843, 2.052, 11.408], [-5.882, 6.213, 11.414], [-2.906, 2.058, 11.4], [-2.934, 6.219, 11.416], [0.026, 2.075, 11.402], [-0.018, 6.208, 11.41], [-5.865, -0.008, 11.393], [-5.833, 4.137, 11.364], [-2.917, -0.019, 11.402], [-2.955, 4.153, 11.393], [-8.785, 0.007, 11.428], [-0.007, 4.145, 11.33], [-4.337, -0.017, 13.011], [-4.399, 4.129, 12.962], [-1.453, 0.005, 13.093], [-1.486, 4.157, 12.867], [-7.338, 0.014, 13.019], [-7.301, 4.124, 12.81], [-4.37, 2.013, 12.673], [-4.412, 6.171, 12.687], [-1.452, 2.178, 12.682], [-1.472, 6.185, 12.707], [-7.296, 2.131, 12.708], [1.446, 6.114, 12.721], [-3.686, 5.719, 14.955], [-1.218, 4.625, 14.78], [-7.408, 3.9, 14.75], [-4.794, 3.198, 14.759], [-2.316, 2.071, 14.994], [-8.746, 0.714, 14.386], [-5.83, 0.229, 14.393], [0.001, 7.669, 14.439], [-6.291, 6.42, 14.977], [-4.532, 7.658, 16.672], [-1.911, 6.702, 16.622], [0.542, 5.666, 16.72], [-5.614, 4.697, 16.833], [-2.979, 3.862, 16.813], [-0.342, 2.882, 16.718], [-6.603, 1.983, 16.55], [-4.094, 1.022, 16.653], [-1.386, 0.137, 16.718], [-3.802, 5.677, 18.6], [-1.2, 4.758, 18.6], [-7.378, 3.838, 18.6], [-4.777, 2.918, 18.6], [-2.176, 1.999, 18.6], [-8.353, 1.079, 18.6], [-5.752, 0.159, 18.6], [-0.225, 7.516, 18.6], [-6.403, 6.597, 18.6], [-4.614, 7.516, 20.563], [-2.013, 6.597, 20.563], [0.588, 5.677, 20.563], [-5.59, 4.758, 20.563], [-2.989, 3.838, 20.563], [-0.388, 2.918, 20.563], [-6.565, 1.999, 20.563], [-3.964, 1.079, 20.563], [-1.363, 0.159, 20.563]]}, "notes_on_the_results": {"warnings": ["The ceramic's top, from which the height is taken, is at its highest C, and 0.20 Å above the bare face's. Of the atoms in its outer 1 Å, 3 of 6 C have risen by 0.12 to 0.20 Å. The rest have kept their heights within 0.1 Å.", "The film wasn't laid on the reconstruction whose surface energy is given, but on a costlier one. On the lower one its height, its structure and any barrier could differ a good deal.", "By PET-MAD's energies of known phases, these two would react, by 0.15 eV an atom. This is their contact before any new phase has grown."], "why_null": "Values of work_of_adhesion_J_per_m2, work_to_part_J_per_m2, work_to_part_before_sides_relax_J_per_m2, work_to_part_by_PET_MAD_J_per_m2, given_back_as_sides_relax_J_per_m2 and contact_angle_degrees that aren't known to be sound are left out."}, "run_times": ["search of a film's placings with PET-MAD (108 atoms): 86 s on 16 vCPUs (AMD EPYC).", "r²SCAN+rVV10 relaxation of a slab, 5 runs (36 to 108 atoms): 47 to 565 s each on 16 vCPUs (AMD EPYC, Intel Xeon)."]}